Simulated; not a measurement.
{"material": "amorphous SiO₂/largely crystalline HfO₂ with an oxide layer of 75% Sr and 25% Zr", "family": "dipole layers between amorphous silica and largely crystalline hafnia", "design": {"dopant": "Sr", "codopant": "Zr", "share": 25}, "added_cations_1e14_per_cm2": {"Sr": 5.44, "Zr": 1.81}, "method": "Learned potentials made this structure. NEP89 quenched the two films, and PET-MAD relaxed them, and then, with every mass set to 25 u, melted the middle of the stack at 5000 K, held it at 3200 K for 4.5 ps, cooled it to 1400 K in 9 ps and then to 100 K, and relaxed it. r²SCAN at 500 eV (PAW, Γ point, dipole correction) then relaxed it for up to 12 steps, towards 0.12 eV/Å. Atoms tagged 0 stayed where the potentials put them, and those tagged 2 moved as one body. The undoped stacks' and crystalline oxides' values were calculated beforehand in the DFT code, with the same PAW files. A threshold shift is the vacuum step of a blank, which is the same stack with a layer of HfO₂, less this stack's.", "check_against_measurements": "This method missed its check: for six elements, differences between mean shifts were 0.32 V off, where 0.25 was allowed and predicting no change gives 0.44. That supports a large change's direction, and not its size. The other quantities are unchecked. Measured with Sr alone, in other stacks: the most negative of five caps of unknown dose (Kirsch et al., Applied Physics Letters, 2008), whose shifts were 0.25 to 0.6 V in size (Sivasubramani et al., VLSI Symposium 2007). No measured shift was compared for Zr.", "limits": "There is no silicon channel, gate metal or fixed charge, and the layer was put at the interface by hand. The potentials have no explicit long-range electrostatics. PET-MAD's energies favour large dipoles more than r²SCAN's do, so it probably exaggerates differences between layers. The slab's free faces can set its gap. The melt's height is fixed by an assumed volume for each oxide, which the added thickness mostly repeats.", "note": "This is one small glass. Its step scatters from glass to glass by 0.6 to 1.2 V, depending on the layer, so only the mean of many is a prediction. A state's shares are as the DFT code divides it among the atoms, and another division would give other shares.", "zero_of_the_shifts": "The blank only adds HfO₂ to HfO₂, which should shift nothing, yet its vacuum step lies 0.26 ± 0.05 V from that of the stack with no layer, for an unknown cause. So the zero of these shifts is unsure by about that much, and those from the blank were mostly more negative than the measured ones.", "threshold_shift_of_all_cells_V": {"mean": -1.057, "standard_error": 0.075, "cells": 128, "mean_from_the_stack_with_no_layer": -0.793}, "r2SCAN": {"vacuum_step_hafnia_less_silica_eV": -0.342, "slab_gap_eV": 4.201, "highest_filled_state_shares": {"O": 0.96, "Si": 0.0, "Hf": 0.04, "Sr": 0.0, "Zr": 0.0}, "lowest_empty_state_shares": {"O": 0.63, "Si": 0.13, "Hf": 0.04, "Sr": 0.13, "Zr": 0.06}, "threshold_shift_V": -1.086, "largest_force_left_eV_per_angstrom": 0.12, "dopants": {"Sr": {"effective_coordination_number": 5.13, "oxygen_bond_angstrom": 2.531, "share_of_its_oxygens_on_Si": 0.62, "share_of_its_oxygens_on_Hf": 0.46}, "Zr": {"effective_coordination_number": 6.32, "oxygen_bond_angstrom": 2.136, "share_of_its_oxygens_on_Si": 0.25, "share_of_its_oxygens_on_Hf": 0.75}}, "Si_O_Si_bridges": 42, "oxygens_on_one_Si": 12, "O_O_bonds": 0}, "structure_from_the_learned_potentials": {"cell_angstrom": [10.5, 10.5, 29.0], "elements": "O Si Si Si O O O Si O O O Si Si O Si O Si Si Si O Si O O Si O O O Si Si O O O O O Si O O Si O O Si O O O O Si O O Si O O O O Si O Si O O O Si Si O O Si O O O O O O O O O O O O O O O Hf O O O Hf O O O Hf O O Hf O Hf O O O O Hf O O O Hf O O Hf O O Hf Hf Hf O O O Hf O Hf O O O O O Hf Hf Hf Hf O O O Hf Hf O O Hf O O O Hf Hf Hf O Hf O O O O Sr O O Sr O O Zr O O Sr Sr O O O Zr Sr Sr", "tags": "001111000001101110010001101001100011101001111100110101001111100011011110122121111112121212212111211222211221211221212212121221111222122211212221111111111111111111", "positions_angstrom": [[3.377, 3.662, 5.822], [4.443, 4.417, 6.806], [7.195, 6.674, 8.956], [5.46, 10.112, 14.854], [6.453, 6.048, 10.246], [0.972, 6.96, 12.268], [4.053, 10.207, 8.271], [3.452, 9.07, 7.268], [10.32, 10.194, 5.636], [0.429, 7.787, 6.919], [9.6, 4.135, 7.134], [1.372, 6.663, 13.868], [4.728, 0.477, 9.471], [0.727, 4.237, 5.179], [7.366, 1.821, 15.34], [4.531, 9.992, 13.489], [0.68, 8.176, 11.252], [1.226, 7.245, 8.268], [0.24, 4.218, 8.252], [2.753, 5.863, 13.792], [5.361, 7.169, 6.751], [0.87, 9.965, 8.091], [9.397, 2.346, 5.145], [8.591, 9.183, 10.348], [0.821, 1.02, 10.088], [4.699, 8.564, 6.364], [8.348, 2.014, 10.989], [9.644, 3.925, 5.547], [10.428, 0.563, 8.766], [1.752, 9.373, 11.442], [9.108, 10.277, 9.283], [4.219, 6.012, 6.684], [7.773, 5.666, 7.778], [6.551, 6.678, 5.759], [1.483, 0.5, 11.546], [3.952, 1.865, 9.697], [10.113, 3.637, 9.624], [0.819, 9.331, 6.591], [6.066, 2.707, 15.728], [2.749, 7.837, 8.106], [1.814, 3.294, 6.025], [8.17, 7.844, 9.537], [2.78, 2.983, 15.341], [0.251, 5.924, 14.803], [6.072, 5.14, 12.633], [4.456, 0.366, 12.122], [6.019, 4.172, 6.414], [0.948, 5.666, 8.364], [7.027, 1.065, 10.899], [6.324, 0.841, 9.43], [9.992, 1.498, 7.513], [9.686, 8.786, 11.499], [1.41, 1.772, 5.615], [4.282, 3.458, 9.864], [2.364, 9.515, 6.14], [7.235, 5.285, 6.269], [1.446, 8.086, 14.651], [2.995, 1.112, 12.02], [0.696, 7.716, 9.72], [9.35, 3.382, 11.061], [6.625, 4.732, 11.208], [4.112, 3.984, 8.331], [5.928, 7.349, 8.279], [10.37, 1.303, 5.931], [5.872, 3.558, 10.349], [10.295, 3.6, 12.299], [1.483, 3.366, 7.623], [5.794, 1.325, 11.985], [4.523, 9.963, 10.767], [8.228, 4.556, 11.246], [3.391, 4.238, 10.937], [8.346, 4.826, 5.152], [0.012, 6.698, 17.982], [3.365, 5.266, 22.037], [10.364, 0.015, 22.034], [10.41, 1.113, 18.288], [6.864, 7.793, 21.847], [5.062, 6.632, 20.216], [1.61, 6.727, 20.241], [5.165, 5.4, 18.595], [5.174, 9.15, 20.074], [1.715, 1.364, 20.171], [3.453, 9.373, 18.282], [10.365, 3.792, 23.423], [6.69, 9.454, 18.004], [8.613, 2.498, 23.794], [6.892, 4.341, 18.203], [1.614, 1.128, 22.317], [4.582, 0.294, 16.048], [5.114, 7.75, 23.802], [3.365, 3.79, 23.42], [6.612, 6.923, 18.111], [5.116, 1.127, 22.317], [8.347, 2.52, 14.308], [8.642, 9.2, 19.892], [1.124, 9.323, 16.898], [3.363, 2.539, 21.834], [7.444, 8.058, 16.486], [4.972, 1.365, 20.23], [1.618, 4.938, 23.854], [3.364, 0.012, 22.031], [8.614, 6.384, 22.334], [1.614, 2.498, 23.788], [8.688, 3.948, 19.968], [1.666, 0.068, 18.398], [8.615, 10.195, 23.851], [10.365, 5.268, 22.041], [6.914, 8.123, 19.768], [10.364, 9.047, 23.43], [3.286, 7.857, 19.716], [1.652, 3.809, 19.451], [5.114, 2.497, 23.789], [10.357, 2.543, 21.836], [8.707, 5.32, 18.288], [5.115, 4.937, 23.852], [10.343, 7.844, 19.706], [10.356, 7.794, 21.848], [8.612, 7.752, 23.809], [8.83, 8.463, 14.962], [6.863, 2.541, 21.834], [3.968, 3.902, 17.773], [8.614, 1.131, 22.32], [6.924, 2.906, 19.764], [5.117, 6.379, 22.33], [6.866, 3.79, 23.422], [9.064, 8.848, 17.458], [5.788, 8.591, 15.339], [3.365, 1.42, 18.104], [5.08, 0.086, 18.674], [3.365, 9.046, 23.426], [6.866, 5.266, 22.039], [1.616, 10.193, 23.848], [10.376, 2.768, 19.592], [5.113, 10.193, 23.849], [1.612, 7.751, 23.801], [8.616, 4.939, 23.855], [4.214, 2.411, 16.407], [3.335, 2.799, 19.737], [6.865, 9.045, 23.428], [5.091, 3.952, 20.049], [1.615, 6.38, 22.331], [6.865, 0.013, 22.034], [3.362, 7.791, 21.846], [8.604, 6.61, 20.032], [6.758, 0.472, 14.487], [8.606, 4.819, 13.994], [8.409, 6.272, 16.386], [10.006, 3.899, 17.844], [3.338, 8.315, 16.13], [8.272, 1.005, 16.414], [7.546, 10.025, 11.29], [10.366, 7.843, 16.119], [8.564, 1.44, 20.099], [0.588, 0.938, 12.75], [9.147, 0.088, 13.671], [4.1, 6.346, 11.89], [6.642, 1.473, 18.363], [1.39, 9.158, 19.739], [3.557, 6.645, 18.044], [8.454, 0.276, 18.313], [1.66, 4.8, 17.178], [2.043, 3.336, 13.041]]}, "structure_after_r2SCAN": {"cell_angstrom": [10.5, 10.5, 29.0], "elements": "O Si Si Si O O O Si O O O Si Si O Si O Si Si Si O Si O O Si O O O Si Si O O O O O Si O O Si O O Si O O O O Si O O Si O O O O Si O Si O O O Si Si O O Si O O O O O O O O O O O O O O O Hf O O O Hf O O O Hf O O Hf O Hf O O O O Hf O O O Hf O O Hf O O Hf Hf Hf O O O Hf O Hf O O O O O Hf Hf Hf Hf O O O Hf Hf O O Hf O O O Hf Hf Hf O Hf O O O O Sr O O Sr O O Zr O O Sr Sr O O O Zr Sr Sr", "tags": "001111000001101110010001101001100011101001111100110101001111100011011110122121111112121212212111211222211221211221212212121221111222122211212221111111111111111111", "positions_angstrom": [[3.377, 3.662, 5.822], [4.443, 4.417, 6.806], [7.18, 6.663, 8.963], [5.285, 9.854, 14.729], [6.398, 6.045, 10.239], [0.923, 6.809, 12.12], [4.053, 10.207, 8.271], [3.452, 9.07, 7.268], [10.32, 10.194, 5.636], [0.429, 7.787, 6.919], [9.6, 4.135, 7.134], [1.229, 6.577, 13.745], [4.719, 0.486, 9.458], [0.727, 4.237, 5.179], [7.144, 1.57, 15.166], [4.361, 9.848, 13.365], [0.636, 8.121, 11.224], [1.226, 7.245, 8.268], [0.24, 4.218, 8.252], [2.696, 5.925, 13.81], [5.361, 7.169, 6.751], [0.87, 9.965, 8.091], [9.397, 2.346, 5.145], [8.579, 9.165, 10.352], [0.819, 1.005, 10.084], [4.699, 8.564, 6.364], [8.295, 2.002, 10.938], [9.644, 3.925, 5.547], [10.428, 0.563, 8.766], [1.701, 9.318, 11.451], [9.124, 10.25, 9.29], [4.219, 6.012, 6.684], [7.773, 5.666, 7.778], [6.551, 6.678, 5.759], [1.432, 0.445, 11.542], [3.932, 1.867, 9.682], [10.136, 3.594, 9.61], [0.819, 9.331, 6.591], [5.812, 2.422, 15.51], [2.749, 7.837, 8.106], [1.814, 3.294, 6.025], [8.16, 7.823, 9.541], [2.578, 2.755, 15.11], [0.159, 5.748, 14.67], [6.106, 5.048, 12.61], [4.391, 0.318, 12.071], [6.019, 4.172, 6.414], [0.948, 5.666, 8.364], [6.994, 1.031, 10.905], [6.31, 0.838, 9.421], [9.992, 1.498, 7.513], [9.65, 8.726, 11.509], [1.41, 1.772, 5.615], [4.272, 3.454, 9.856], [2.364, 9.515, 6.14], [7.235, 5.285, 6.269], [1.122, 8.034, 14.433], [2.941, 1.074, 11.968], [0.64, 7.742, 9.675], [9.301, 3.347, 11.009], [6.615, 4.704, 11.151], [4.112, 3.984, 8.331], [5.928, 7.349, 8.279], [10.37, 1.303, 5.931], [5.863, 3.53, 10.31], [10.186, 3.566, 12.287], [1.483, 3.366, 7.623], [5.734, 1.274, 11.971], [4.492, 9.939, 10.713], [8.215, 4.558, 11.098], [3.408, 4.257, 10.933], [8.346, 4.826, 5.152], [-0.275, 6.403, 17.761], [3.012, 4.988, 21.795], [10.011, -0.263, 21.792], [10.081, 0.836, 18.09], [6.511, 7.515, 21.605], [4.717, 6.368, 19.974], [1.259, 6.462, 19.99], [4.852, 5.142, 18.37], [4.854, 8.889, 19.821], [1.384, 1.102, 19.934], [3.107, 9.104, 18.069], [10.012, 3.514, 23.181], [6.396, 9.184, 17.755], [8.26, 2.22, 23.552], [6.582, 4.078, 17.983], [1.262, 0.85, 22.075], [4.408, 0.007, 15.942], [4.761, 7.472, 23.56], [3.012, 3.512, 23.178], [6.274, 6.653, 17.864], [4.764, 0.849, 22.075], [8.131, 2.285, 14.147], [8.271, 8.958, 19.729], [0.795, 9.111, 16.682], [3.01, 2.261, 21.592], [7.172, 7.772, 16.297], [4.612, 1.09, 19.975], [1.266, 4.66, 23.612], [3.012, -0.266, 21.789], [8.262, 6.106, 22.092], [1.261, 2.22, 23.546], [8.382, 3.681, 19.734], [1.35, -0.174, 18.198], [8.262, 9.916, 23.609], [10.013, 4.99, 21.799], [6.569, 7.85, 19.544], [10.011, 8.769, 23.188], [2.921, 7.575, 19.481], [1.341, 3.54, 19.239], [4.762, 2.219, 23.547], [10.004, 2.265, 21.594], [8.414, 5.026, 18.068], [4.762, 4.659, 23.61], [9.98, 7.596, 19.466], [10.003, 7.516, 21.606], [8.259, 7.473, 23.567], [8.58, 8.25, 14.833], [6.51, 2.263, 21.592], [3.678, 3.639, 17.545], [8.261, 0.853, 22.078], [6.605, 2.648, 19.538], [4.764, 6.101, 22.088], [6.513, 3.512, 23.18], [8.784, 8.499, 17.367], [5.532, 8.292, 15.106], [3.032, 1.162, 17.85], [4.76, -0.194, 18.414], [3.012, 8.768, 23.184], [6.514, 4.988, 21.797], [1.263, 9.915, 23.606], [10.068, 2.496, 19.372], [4.761, 9.915, 23.607], [1.259, 7.473, 23.559], [8.264, 4.661, 23.613], [3.957, 2.153, 16.209], [3.031, 2.532, 19.514], [6.512, 8.767, 23.186], [4.771, 3.695, 19.825], [1.262, 6.102, 22.089], [6.513, -0.265, 21.792], [3.01, 7.513, 21.604], [8.266, 6.342, 19.777], [6.608, 0.17, 14.363], [8.453, 4.616, 13.937], [8.124, 5.984, 16.155], [9.712, 3.619, 17.608], [3.066, 8.084, 15.92], [8.07, 0.782, 16.251], [7.516, 9.996, 11.271], [10.102, 7.597, 15.962], [8.233, 1.185, 19.879], [0.526, 0.906, 12.725], [9.205, -0.036, 13.824], [4.162, 6.337, 11.975], [6.328, 1.202, 18.15], [1.032, 8.897, 19.506], [3.225, 6.381, 17.798], [8.135, 0.004, 18.148], [1.385, 4.576, 17.009], [1.952, 3.303, 12.89]]}, "run_times": ["melt and quench of 2 cells with the learned potential PET-MAD, 64 runs (162 atoms): 3,407 to 6,170 s each on 4 vCPUs (AMD EPYC).", "r²SCAN relaxation, 128 runs (162 atoms): 111 to 1,262 s each on 16 vCPUs (AMD EPYC, Intel Xeon).", "HSE06 single point, 4 runs (162 atoms): 439 to 702 s each on 16 vCPUs (AMD EPYC)."]}